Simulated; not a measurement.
{"formula": "CuZnP2O7", "space_group": "P2_1/c", "property": "magnetic ground state among collinear orders", "method": {"name": "r²SCAN+U (U = 3 eV on Cu)", "program": "dft", "known_error": "It can choose the wrong order, or give one to a crystal that really has none, and on three antiferromagnets of divalent Cu in our tests, r²SCAN with a U made the strongest coupling 1.3 to 1.9 times the measured one. Its competing phases and elements may have used any of our builds. Put on one zero, their energies agreed within 0.13 meV per atom in nine of ten, but about one magnetic run in fifty ended in another state."}, "notes": ["The moments are spins alone, and a site's is that within a sphere whose radius is about 0.4 of its atom's shortest bond.", "A label such as O1 counts that element's sites, in the structure's order.", "In our tests on ten oxides and oxychlorides of divalent Cu, the gap in r²SCAN with a U missed measured ones by 0.4 eV on average, and was from 1.0 too narrow to 0.4 too wide."], "caution": "Some of these results are doubtful; see the notes after them.", "values": {"magnetic_order": "antiferromagnetic", "kind_of_order_is_decided_in_this_method": true, "net_moment_μB_per_formula_unit": 0.0, "site_moments_μB": {"Cu": [0.76, -0.76], "O1": [0.05, -0.05], "O3": [0.04, -0.04], "O5": [0.04, -0.04]}, "list_of_orders": [{"order": "spins opposed in all of the Cu–Cu pairs at 4.06 Å, none at 4.94 Å and none at 4.97 Å", "energy_meV_per_magnetic_atom": -3.6}, {"order": "the ground state's order (spins opposed in none of the Cu–Cu pairs at 4.06 Å, none at 4.94 Å and all at 4.97 Å)", "energy_meV_per_magnetic_atom": -3.5}, {"order": "spins opposed in all of the Cu–Cu pairs at 4.06 Å, all at 4.94 Å and all at 4.97 Å", "energy_meV_per_magnetic_atom": -3.4}, {"order": "spins opposed in none of the Cu–Cu pairs at 4.06 Å, all at 4.94 Å and none at 4.97 Å", "energy_meV_per_magnetic_atom": -3.4}, {"order": "parallel spins", "energy_meV_per_magnetic_atom": 0}]}, "structure": {"cell": {"a": 6.901, "b": 8.23, "c": 9.053, "beta": 111.91}, "sites": [["Cu", "4e", 0.2133, 0.0596, 0.3399], ["Zn", "4e", 0.2642, 0.0657, 0.8932], ["P", "4e", 0.0443, 0.7266, 0.9732], ["P", "4e", 0.447, 0.7333, 0.2623], ["O", "4e", 0.0014, 0.5881, 0.8527], ["O", "4e", 0.0673, 0.6105, 0.405], ["O", "4e", 0.1205, 0.235, 0.4508], ["O", "4e", 0.2566, 0.6714, 0.1091], ["O", "4e", 0.3696, 0.2413, 0.295], ["O", "4e", 0.3994, 0.605, 0.8166], ["O", "4e", 0.4808, 0.5981, 0.3842]], "relaxed_in": "r²SCAN+U (U = 3 eV on Cu)", "starting_structure": "a calculated one from the Alexandria database"}, "ground_state": {"method": "r²SCAN+U", "program": "dft", "energy_above_hull_meV_per_atom": 0}, "notes_on_the_results": {"notes": ["By their coarse meshes of k-points, the list's energies can be several meV off.", "Spins are parallel out to 4.94 Å, and opposed in all of the Cu–Cu pairs at 4.97 Å and in all at 5.51 Å. The spins form alternating (101) layers, 2.2 Å apart.", "This is the lowest state found from 14 collinear starts. The list's distances and energies, per Cu, are from rougher runs with fewer k-points, on the structure relaxed from parallel spins. With the full k-points, and relaxed only where that promised a gain, this state lies 3.4 meV per Cu below parallel spins. Relaxing this order promised next to no gain, so its structure is the one to which the parallel start relaxed. The order that is lowest in the list has no final run to set against this one, so the pattern of the opposed spins is in doubt. The list leaves out further states, from −1.8 up.", "The electrons with a U may settle in several states, and this is the lowest that a search found in this cell."]}}